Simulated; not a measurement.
{"material": "amorphous Al₇₇Ti₂₃ oxide", "family": "amorphous high-κ oxides", "design": {"base": "Al", "second": "Ti", "second_percent": 23, "third": null, "third_percent": 0, "fourth": null, "fourth_percent": 0, "nitrogen": 0}, "nominal_atomic_percent": {"Al": 29.45, "O": 61.76, "Ti": 8.8}, "method": "One cell of this glass, which learned potentials quenched from the melt and DFT then relaxed. One cell's values scatter about the glass's. Springs kept the hot anions from pairing. So fast a quench leaves more disorder than a real glass has, and the composition may really crystallise or unmix. VASP then calculated the cells in r²SCAN+rVV10 at one k-point, without spin. A cell counts as relaxed if no force is over 0.15 eV/Å. A learned potential proposes how the ions follow a strain or a field, and directions in which it slides are pinned. That can leave one cell's modulus a fifth too high. The moduli are Voigt's averages, an upper bound. Neighbours are counted within 1.32 times the cation's usual distance to its three nearest anions, and their means are over the cations. The mean bond length averages each kind of bond's median. The formation energy is from the elements' crystals and molecules, whose runs had their own cutoff and k-meshes, with no correction. The electrons' responses are plain r²SCAN's. The spectrum is of independent electrons on a finer mesh, with the empty bands raised by HSE06's shift. Tauc's line is fitted where α is 30,000 to 200,000 per cm, and no gap is given where it ends well below the cells' lowest transitions. The index is at 633 nm, from ε∞ in a finite field, with that spectrum's dispersion.", "check_against_measurements": {"summary": "Against measurements on dense films and bulk glasses of oxides and oxynitrides, this method's mean error, and its root-mean-square error in a change, were: density 1% low and 5% (45 cases); Young's modulus 18% low and 21% (29 cases); index 1% high and 3% (34 cases); dielectric constant κ 3% low and 37% (76 cases); Tauc gap 13% low and 23% (31 cases, and 1 with no value). Over amorphous materials of all sorts, they were 1% high and 2% for 50 bond lengths, and 1% high and 13% for 53 coordination numbers. No formation energy or thermal conductivity was compared.", "properties": {"density": {"bar": "met", "least_change_taken_as_resolved": "12%"}, "Young's modulus": {"bar": "missed, with an error in a change of 21% (23% among films), against a bar of 11% and 64% for predicting no change", "least_change_taken_as_resolved": "26%"}, "refractive index": {"bar": "missed, with an error in a change of 4.1% among films, against a bar of 3.5% and 19% for predicting no change", "least_change_taken_as_resolved": "7%"}, "dielectric constant κ": {"bar": "missed, with an error in a change of 37% (45% among films), against a bar of 15% and 90% for predicting no change", "least_change_taken_as_resolved": "57%"}, "Tauc gap": {"bar": "missed, with an error in a change of 23%, against a bar of 9% and 39% for predicting no change", "least_change_taken_as_resolved": "26%"}, "mean bond length": {"bar": "missed, with an error in a change of 2.7% among films, against a bar of 2% and 22% for predicting no change", "least_change_taken_as_resolved": "4%"}, "mean coordination number": {"bar": "missed, with an error in a change of 13% (15% among films), against a bar of 10% and 69% for predicting no change", "least_change_taken_as_resolved": "17%"}}}, "atoms_in_the_cell": {"Al": 30, "O": 63, "Ti": 9}, "density_g_per_cm3": 3.518, "youngs_modulus_gpa": 175.997, "mean_coordination": 4.974, "mean_bond_length_angstrom": 1.846, "formation_energy_ev_per_atom": -3.28, "static_dielectric_constant": 12.981, "refractive_index": 1.897, "tauc_gap_ev": 4.51, "bulk_modulus_gpa": 131.626, "shear_modulus_gpa": 68.902, "electronic_dielectric_constant": 3.489, "hse06_gap_between_levels_at_gamma_ev": 4.159, "failures": [], "structure_from_the_learned_potential": {"cubic_cell_side_angstrom": 10.203, "positions_angstrom": {"Al": [[4.694, 3.952, 1.864], [5.669, 5.431, 9.367], [3.106, 0.97, 6.637], [8.239, 6.85, 2.907], [7.216, 1.887, 0.802], [0.998, 8.452, 8.436], [5.841, 9.883, 6.85], [1.237, 1.038, 9.325], [4.308, 7.524, 8.101], [3.232, 6.714, 0.816], [0.847, 5.41, 8.821], [6.699, 4.414, 4.369], [8.498, 10.159, 8.787], [4.075, 2.233, 10.044], [7.307, 8.525, 1.052], [1.807, 1.545, 3.794], [0.594, 5.802, 1.627], [4.113, 8.492, 5.096], [6.702, 1.347, 4.464], [5.367, 0.032, 9.633], [2.45, 6.471, 6.36], [1.483, 3.22, 0.779], [0.468, 0.466, 6.436], [1.479, 4.652, 3.889], [3.118, 3.689, 7.961], [8.476, 7.06, 8.785], [9.396, 2.802, 4.826], [5.239, 6.842, 2.887], [9.387, 5.742, 5.89], [3.899, 3.804, 4.938]], "O": [[5.852, 6.134, 4.348], [9.842, 9.35, 7.573], [0.62, 9.257, 2.7], [8.204, 3.31, 0.534], [0.893, 4.159, 2.166], [9.744, 2.083, 6.477], [1.707, 6.012, 0.285], [3.5, 2.726, 6.515], [7.683, 5.192, 5.721], [3.263, 3.417, 0.984], [2.39, 8.234, 4.855], [5.141, 3.708, 3.561], [2.971, 8.373, 1.369], [5.802, 9.387, 0.984], [6.378, 8.438, 5.77], [8.922, 7.197, 4.522], [8.144, 8.566, 9.678], [1.075, 9.478, 9.878], [4.004, 5.828, 2.147], [9.162, 6.284, 1.397], [5.883, 4.768, 0.815], [7.587, 9.983, 7.262], [7.463, 3.13, 7.946], [4.205, 9.93, 6.087], [9.754, 4.772, 7.499], [5.247, 9.019, 8.35], [0.393, 3.89, 9.645], [8.421, 8.655, 2.397], [4.359, 6.665, 9.695], [7.512, 5.814, 9.541], [3.812, 0.484, 0.357], [2.834, 0.504, 2.796], [7.729, 5.025, 2.969], [4.877, 1.414, 8.444], [5.455, 0.843, 3.363], [5.773, 6.308, 7.816], [9.682, 1.368, 8.957], [2.27, 5.174, 7.742], [1.217, 1.461, 0.89], [5.458, 4.082, 5.961], [5.516, 2.325, 0.992], [0.704, 6.761, 5.956], [2.453, 2.478, 9.065], [7.656, 2.818, 4.453], [0.019, 1.666, 3.708], [6.686, 7.064, 1.884], [10.147, 4.395, 4.812], [2.789, 5.227, 5.07], [1.869, 0.891, 5.388], [8.088, 1.029, 2.074], [4.735, 3.926, 8.71], [1.805, 0.414, 7.724], [7.875, 0.037, 4.573], [10.043, 9.453, 5.169], [4.703, 8.454, 3.424], [7.121, 0.733, 9.672], [0.031, 6.987, 8.822], [1.105, 6.414, 3.198], [6.037, 1.392, 6.109], [4.221, 7.134, 6.256], [2.498, 7.757, 7.852], [2.519, 3.124, 3.922], [8.228, 7.199, 7.013]], "Ti": [[1.817, 9.762, 1.408], [9.096, 0.064, 3.137], [0.762, 7.89, 4.34], [4.539, 10.048, 2.276], [7.733, 4.924, 1.073], [5.787, 2.819, 7.295], [8.413, 8.85, 6.003], [9.257, 3.105, 8.177], [6.394, 6.539, 6.138]]}}, "structure_relaxed_by_dft": {"cubic_cell_side_angstrom": 10.2, "positions_angstrom": {"Al": [[4.691, 3.944, 1.861], [5.669, 5.429, 9.365], [3.105, 0.969, 6.629], [8.233, 6.844, 2.912], [7.213, 1.883, 0.806], [0.995, 8.447, 8.429], [5.838, 9.892, 6.853], [1.239, 1.04, 9.325], [4.308, 7.52, 8.099], [3.223, 6.705, 0.813], [0.839, 5.402, 8.815], [6.694, 4.416, 4.369], [8.493, 10.161, 8.787], [4.073, 2.229, 10.038], [7.307, 8.524, 1.053], [1.804, 1.543, 3.783], [0.592, 5.801, 1.629], [4.121, 8.488, 5.095], [6.702, 1.355, 4.462], [5.367, 0.028, 9.633], [2.45, 6.474, 6.358], [1.481, 3.217, 0.78], [0.477, 0.467, 6.427], [1.487, 4.654, 3.886], [3.115, 3.689, 7.957], [8.474, 7.057, 8.782], [9.399, 2.807, 4.823], [5.231, 6.845, 2.879], [9.386, 5.746, 5.888], [3.9, 3.807, 4.932]], "O": [[5.854, 6.145, 4.339], [9.841, 9.352, 7.564], [0.612, 9.254, 2.706], [8.193, 3.311, 0.542], [0.893, 4.158, 2.166], [9.746, 2.082, 6.47], [1.702, 5.999, 0.279], [3.509, 2.725, 6.51], [7.678, 5.2, 5.721], [3.259, 3.412, 0.983], [2.398, 8.229, 4.85], [5.145, 3.712, 3.56], [2.959, 8.358, 1.37], [5.794, 9.375, 0.987], [6.379, 8.444, 5.768], [8.93, 7.188, 4.523], [8.15, 8.564, 9.679], [1.076, 9.473, 9.871], [3.998, 5.825, 2.144], [9.162, 6.291, 1.403], [5.878, 4.765, 0.815], [7.582, 9.981, 7.268], [7.461, 3.123, 7.941], [4.206, 9.927, 6.085], [9.742, 4.774, 7.497], [5.246, 9.016, 8.347], [0.392, 3.878, 9.636], [8.406, 8.651, 2.409], [4.352, 6.66, 9.691], [7.512, 5.81, 9.537], [3.809, 0.479, 0.357], [2.828, 0.494, 2.791], [7.726, 5.021, 2.969], [4.883, 1.414, 8.441], [5.456, 0.851, 3.367], [5.782, 6.31, 7.817], [9.675, 1.368, 8.961], [2.267, 5.175, 7.739], [1.216, 1.456, 0.895], [5.459, 4.092, 5.958], [5.514, 2.323, 0.989], [0.705, 6.767, 5.957], [2.456, 2.474, 9.06], [7.659, 2.825, 4.461], [0.016, 1.665, 3.709], [6.68, 7.058, 1.876], [10.151, 4.4, 4.813], [2.79, 5.229, 5.071], [1.874, 0.887, 5.377], [8.072, 1.036, 2.092], [4.737, 3.928, 8.705], [1.803, 0.422, 7.72], [7.875, 0.044, 4.585], [10.041, 9.452, 5.166], [4.704, 8.456, 3.422], [7.12, 0.725, 9.681], [0.031, 6.984, 8.818], [1.118, 6.412, 3.195], [6.039, 1.393, 6.107], [4.223, 7.133, 6.258], [2.499, 7.76, 7.849], [2.523, 3.122, 3.919], [8.237, 7.199, 7.009]], "Ti": [[1.811, 9.75, 1.407], [9.09, 0.058, 3.145], [0.766, 7.885, 4.339], [4.541, 10.052, 2.276], [7.724, 4.928, 1.073], [5.784, 2.823, 7.29], [8.409, 8.852, 6.006], [9.259, 3.102, 8.171], [6.392, 6.538, 6.133]]}}, "run_times": ["melt and quench on the learned potential PET-MAD-S 1.6 (with VASP's single points, to correct its pressure), 6 runs (102 atoms): 6,067 to 7,527 s each on 4 vCPUs (AMD EPYC).", "r²SCAN+rVV10 relaxation in VASP, 6 runs (102 atoms): 240 to 584 s each on 16 vCPUs (AMD EPYC, Intel Xeon).", "r²SCAN response to a field in VASP, 4 runs (102 atoms): 639 to 1,443 s each on 16 vCPUs (AMD EPYC, Intel Xeon).", "r²SCAN+rVV10 force constants in VASP, 4 runs (102 atoms): 513 to 810 s each on 16 vCPUs (AMD EPYC).", "r²SCAN+rVV10 elastic constants in VASP, 6 runs (102 atoms): 678 to 1,417 s each on 16 vCPUs (AMD EPYC).", "HSE06 levels in VASP, 4 runs (102 atoms): 113 to 257 s each on 16 vCPUs (AMD EPYC).", "r²SCAN optical spectrum in VASP, 4 runs (102 atoms): 263 to 619 s each on 16 vCPUs (AMD EPYC, Intel Xeon)."]}